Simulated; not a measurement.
{"formula": "Ca3Ga2As4", "space_group": "Pnnm", "property": "surface energy and band edges", "of": {"face": "(1 0 0)", "terminations": ["Ga, with Ca at 0.54 Å beneath it as cut", "Ca, with Ga at 0.88 Å beneath it as cut"]}, "method": {"name": "r²SCAN on a slab", "program": "dft"}, "notes": ["The cut breaks 7.6 Ca–As (2.90 to 3.15 Å) and 3.1 Ga–As (2.46 Å) bonds per nm², besides 3.1 Ca–As (3.52 Å) contacts, for the two new faces together.", "The slab's two sides differ, so its energy and stress are their means, and any pair of numbers is in the order of the terminations.", "The slab is bare and stoichiometric. A learned potential (PET-OMat) chose its cut."], "caution": "Some of these results are doubtful; see the notes after them.", "values": {"mean_surface_energy_J_per_m2": null, "ionisation_energy_eV": null, "electron_affinity_eV": null}, "structure": {"cell": {"a": 6.591, "b": 15.734, "c": 4.156}, "sites": [["Ca", "2a", 0, 0, 0], ["Ca", "4g", 0.2853, 0.1966, 0], ["Ga", "4g", 0.1329, 0.4142, 0], ["As", "4g", 0.2432, 0.8343, 0], ["As", "4g", 0.2379, 0.5665, 0]], "relaxed_in": "r²SCAN", "starting_structure": "a calculated one from the Alexandria database", "slab": {"atoms": 54, "thickness_A": 19.8, "surface_cell": {"a": 4.16, "b": 15.73, "gamma": 90.0}}}, "ground_state": {"method": "r²SCAN", "program": "dft", "energy_above_hull_meV_per_atom": 0, "magnetic_order": "none"}, "notes_on_the_results": {"notes": ["As cut, the slab seems to have an electric field inside, from a polar cut or from charge that passes between its sides, and it wasn't relaxed. Another termination of this face needn't have one. Such a field tilts a slab's levels, and makes its energy depend on its thickness. So its figures are unreliable, and none is given as a value.", "The remaining notes are on the crystal's structure and ground state.", "Learned potentials relaxed some other structures of this formula and put them higher, and DFT didn't calculate them, so one may still be lower.", "At its size, the gap in r²SCAN is typically 20 to 40% too narrow, by our tests, and can be under half the real one."], "on_the_method": {"known_error": "None applies, since it gives no value."}}, "run_times": {"this_property": ["The learned potential PET-OMat, first guess at the structure, which DFT may not use (18 atoms): 8 s on 4 vCPUs (AMD EPYC).", "The learned potential PET-OMat, screening and relaxations of candidate slabs, 3 runs (at most 128 atoms): from 27 s (1 face) to 7.3 min (13 faces) on 16 vCPUs (AMD EPYC), summing to 9.0 min.", "r²SCAN relaxation in a fixed cell, 6 runs (cell with vacuum): from 47 s (36 atoms, 12 k-points, 5 steps) to 2.6 min (108 atoms, 6 k-points, 4 steps) on 16 vCPUs (Intel Xeon), summing to 8.8 min.", "r²SCAN single point, 10 runs: from 33 s (36 atoms, 48 k-points) to 4.2 min (54 atoms, 52 k-points, cell with vacuum) on 16 vCPUs (Intel Xeon), summing to 15 min.", "r²SCAN single point, 6 runs: from 28 s (18 atoms, 12 k-points, cell with vacuum) to 54 s (36 atoms, 4 k-points, cell with vacuum) on 4 vCPUs (Intel Xeon), summing to 4.3 min.", "r²SCAN single point with band energies, 3 runs (cell with vacuum): from 2.1 min (54 atoms, 14 k-points, bands at 21 k-points) to 5.8 min (108 atoms, 8 k-points, bands at 14 k-points) on 16 vCPUs (Intel Xeon), summing to 10 min.", "r²SCAN single point with band energies, 2 runs (18 atoms, bands at 1 k-point): 21 s (32 k-points) and 28 s (64 k-points) on 4 vCPUs (Intel Xeon).", "HSE06 single point with band energies (18 atoms, 32 k-points, bands at 2 k-points): 29 s on 32 vCPUs (Intel Xeon).", "HSE06 single point, 3 runs (cell with vacuum): from 64 s (18 atoms, 12 k-points) to 7.4 min (72 atoms, 4 k-points) on 16 vCPUs (Intel Xeon), summing to 10 min.", "Together these used 15 vCPU-hours.", "These runs were for 4 cuts of its faces together."]}}